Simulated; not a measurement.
{"material": "Pd₅Bi₂", "family": "compounds of solder joints and wire bonds", "design": {"compound": "Pd5Bi2", "pad": "Pd", "solder": "Bi"}, "formula": "Pd5Bi2", "started_from": "a structure of the plain compound from a list of calculated crystals, which a learned potential may have relaxed", "space_group_of_that_start": "C2/m", "method": "r²SCAN, at 0 K, with the cell and atoms relaxed and without spin–orbit coupling", "check_against_measurements": {"summary": "For plain compounds the change of volume passed its check against diffraction, where differences between two missed by 1.6 percentage points (root mean square, 106 crystals), or 2.1 for those of Fe and Co (19). Differences in the heat missed calorimetry's by 11 kJ for each mole of atoms on 44 crystals, and by 9 on 8 of Fe and Co. Young's modulus was compared with measurements on 15, one of them calculated in another structure, while Fe₃Al, tried later, gave no value. The energy above rivals is unchecked.", "properties": {"change of volume": {"bar": "met", "least_change_taken_as_resolved": "2.2 percentage points"}, "heat of reaction": {"bar": "missed, with an error in a change of 11 kJ for each mole of atoms, against a bar of 8 and 27 for predicting no change", "least_change_taken_as_resolved": "11.1 kJ/mol of atoms"}, "Young's modulus": {"bar": "missed, with an error in a ratio of a factor of 1.33, against a bar of 1.22 and 1.58 for predicting no change", "least_change_taken_as_resolved": "34%"}}}, "warnings": "The compound is in the lowest of the ordered structures that were tried, which isn't always the one that is known, and it may form only when hot or under pressure. Most measured compounds of Cu, Ni, Fe and Co give out more heat than is calculated, so a positive heat needn't mean that one doesn't form. The rivals are the elements and a list of binary compounds, calculated in the same way, with no solid solutions or ternary compounds. Phonons aren't tested.", "volume_change_on_forming_from_the_solid_elements_percent": -14.78, "heat_of_formation_kJ_per_mole_of_atoms": -25.71, "energy_above_its_rivals_kJ_per_mole_of_atoms": -0.8, "rivals_lowest_mixture_by_shares_of_the_atoms": {"Pd3Bi": 0.857, "PdBi": 0.143}, "largest_move_of_an_atom_on_relaxing_angstrom": 0.03, "largest_strain_of_the_cells_shape_percent": 0.1, "passes_the_test_of_stability": true, "test_of_stability": "On relaxing, no atom moves by over 0.6 Å and the cell's shape strains by at most 12%. The crystal also lies at most 5 kJ for each mole of atoms above its rivals, or, if the compound without additives already lies above its own rivals, at most 5 kJ more than that.", "volume_cubic_angstrom_per_atom": 18.059, "density_g_per_cm3": 12.48, "structure_before_relaxing": {"cell_angstrom": [[7.2076, -2.9573, 0.0], [7.2076, 2.9573, 0.0], [-3.1372, 0.0, 6.0991]], "symbols": ["Bi", "Bi", "Bi", "Bi", "Pd", "Pd", "Pd", "Pd", "Pd", "Pd", "Pd", "Pd", "Pd", "Pd"], "fractional_positions": [[0.40059, 0.40059, 0.09645], [0.59941, 0.59941, 0.90355], [0.13061, 0.13061, 0.35728], [0.86939, 0.86939, 0.64272], [0.47644, 0.97846, 0.76644], [0.02154, 0.52356, 0.23356], [0.52356, 0.02154, 0.23356], [0.97846, 0.47644, 0.76644], [0.25079, 0.74921, 0.5], [0.74921, 0.25079, 0.5], [0.9042, 0.9042, 0.08973], [0.0958, 0.0958, 0.91027], [0.6331, 0.6331, 0.36185], [0.3669, 0.3669, 0.63815]]}, "structure_after_relaxing": {"cell_angstrom": [[7.1458, -2.9308, 0.0012], [7.1458, 2.9308, 0.0012], [-3.1093, -0.0, 6.0354]], "symbols": ["Bi", "Bi", "Bi", "Bi", "Pd", "Pd", "Pd", "Pd", "Pd", "Pd", "Pd", "Pd", "Pd", "Pd"], "fractional_positions": [[0.39951, 0.39951, 0.09605], [0.60049, 0.60049, 0.90395], [0.1297, 0.1297, 0.35554], [0.8703, 0.8703, 0.64446], [0.47484, 0.97854, 0.76413], [0.02146, 0.52516, 0.23587], [0.52516, 0.02146, 0.23587], [0.97854, 0.47484, 0.76413], [0.25116, 0.74884, 0.5], [0.74884, 0.25116, 0.5], [0.90408, 0.90408, 0.08824], [0.09592, 0.09592, 0.91176], [0.63224, 0.63224, 0.35676], [0.36776, 0.36776, 0.64324]]}, "hill_moduli_GPa": {"young": 79.9, "bulk": 124.4, "shear": 28.7}, "elastic_constants_in_the_relaxed_structures_axes_GPa": [[165.1, 98.4, 103.5, -0.0, -3.4, -0.0], [98.4, 156.2, 108.9, -0.0, -3.3, 0.0], [103.5, 108.9, 181.5, -0.0, 8.7, -0.0], [-0.0, -0.0, -0.0, 25.4, -0.0, -3.8], [-3.4, -3.3, 8.7, -0.0, 30.0, -0.0], [-0.0, 0.0, -0.0, -3.8, -0.0, 27.1]], "elasticity": "Voigt order xx, yy, zz, yz, xz, xy, with engineering shears, from stresses under strains of about 1% with the atoms relaxed. The moduli are Hill's means for random grains.", "run_times": ["r²SCAN relaxation of the cell, 2 runs (14 atoms): 89 to 283 s each on 16 vCPUs (Intel Xeon).", "r²SCAN relaxation in a strained cell, 10 runs (14 atoms): 111 to 347 s each on 16 vCPUs (AMD EPYC, Intel Xeon).", "r²SCAN bands in the DFT code (14 atoms): 37 s on 16 vCPUs (AMD EPYC)."]}